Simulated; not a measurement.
{"formula": "CaAgZnCl5", "space_group": "C2/c", "property": "relaxed structure and formation energy", "method": {"name": "r²SCAN+rVV10", "program": "dft"}, "notes": ["The hull is built from a list of measured and predicted phases of these elements, in the same method. Most of those were relaxed by a learned potential and then loosely by DFT, which in a few left the potential's cell as it was.", "In our tests the cohesive energies of 22 transition metals missed by 0.4 eV per atom on average, and a compound carries its elements' errors in proportion.", "A label such as Cl1 counts that element's sites, in the structure's order.", "The formation energy is relative to fcc Ag, fcc Ca, hcp Zn and Cl₂ molecules.", "Our list of phases has no other structure of this formula, so none was compared.", "r²SCAN+rVV10 puts Cu's and Ag's filled d levels too high, so such a compound's gap is typically 1 to 2 eV too narrow, and can close."], "values": {"formation_energy_eV_per_atom": -1.703, "energy_above_hull_meV_per_atom": 53, "cohesive_energy_eV_per_atom": 3.41, "band_gap_eV": 3.74, "gap_is_direct": false, "least_direct_gap_eV": 3.86, "density_g_per_cm3": 3.15, "volume_Å3_per_atom": 25.7, "magnetic_order": "none", "dimensions_of_bonding": 3, "is_polar": false, "nearest_neighbours_Å": {"Zn–Cl": 2.24, "Ag–Cl": 2.56, "Ca–Cl": 2.68}, "neighbours": {"Ag": "5 Cl (1 at 2.56, 2 at 2.73 and 2 at 2.95 Å)", "Ca": "6 Cl (2 at 2.68, 2 at 2.71 and 2 at 2.78 Å) [CaCl₆ octahedron, angles 80 to 100°]", "Zn": "4 Cl (2 at 2.24 and 2 at 2.28 Å) [ZnCl₄ tetrahedron, angles 102 to 114°]", "Cl1": "1 Ag at 2.56 Å and 2 Ca at 2.68 Å", "Cl2": "1 Zn at 2.24 Å, 1 Ca at 2.71 Å and 1 Ag at 2.95 Å", "Cl3": "1 Zn at 2.28 Å, 1 Ag at 2.73 Å and 1 Ca at 2.78 Å"}, "shortest_distances_of_other_pairs_Å": {"Ag–Zn": 3.51}, "lowest_mixture_of_other_formulas": [{"formula": "CaCl2", "space_group": "Pbca", "share_of_atoms": 0.375, "formation_energy_eV_per_atom": -2.808, "structure_is_by_analogy": true}, {"formula": "ZnCl2", "space_group": "P4_2/nmc", "share_of_atoms": 0.375, "formation_energy_eV_per_atom": -1.424, "structure_is_from": "the Materials Project"}, {"formula": "AgCl", "space_group": "Fm-3m", "share_of_atoms": 0.25, "formation_energy_eV_per_atom": -0.673, "structure_is_from": "the Materials Project"}], "energy_above_that_mixture_meV_per_atom": 53}, "structure": {"cell": {"a": 8.799, "b": 10.885, "c": 9.49, "beta": 115.19}, "sites": [["Ag", "4e", 0, 0.3502, 0.25], ["Ca", "4a", 0, 0, 0], ["Zn", "4e", 0, 0.6724, 0.25], ["Cl", "4e", 0, 0.1147, 0.25], ["Cl", "8f", 0.1429, 0.2095, 0.6542], ["Cl", "8f", 0.1658, 0.4589, 0.9403]], "relaxed_in": "r²SCAN+rVV10", "before_relaxation": {"source": "a calculated one from the Alexandria database", "space_group": "C2/c", "cell": {"a": 9.457, "b": 10.889, "c": 10.044, "beta": 117.36}, "sites": [["Ag", "4e", 0, 0.3397, 0.25], ["Ca", "4a", 0, 0, 0], ["Zn", "4e", 0, 0.6668, 0.25], ["Cl", "4e", 0, 0.1083, 0.25], ["Cl", "8f", 0.1152, 0.2201, 0.6381], ["Cl", "8f", 0.1743, 0.4726, 0.9214]]}}, "notes_on_the_results": {"notes": ["DFT reaches this structure both by itself and after a learned potential has taken the relaxation's first steps. No distortion of lower symmetry was looked for, except any that an order of spins or orbitals brings, so the crystal may be unstable against one.", "Through its 5 Cl, Ag shares edges with 2 Ca and 1 Zn, and corners with 2 Ca and 2 Zn. Through its 6 Cl, Ca shares edges with 2 Ag, and corners with 2 Ag, 2 Ca (Ca–Cl–Ca 124°) and 4 Zn. Through its 4 Cl, Zn shares an edge with 1 Ag, and corners with 2 Ag and 4 Ca.", "The CaCl₂ in the mixture lies 10 meV per atom below a measured form, which is in space group Pnnm (COD 1011280).", "No moments survive from a start with parallel spins.", "The band gap is indirect, from a point near k = (0.43, 0, −0.29) to Γ. The least direct gap lies at Γ. Here k is in the reciprocal axes of the conventional cell."], "on_the_method": {"known_error": "On compounds with a large volume per atom in our tests, it missed measured formation enthalpies by 0.06 eV per atom and volumes by 1.7% on average. Its competing phases and elements may have used any of our builds. Put on one zero, their energies agreed within 0.13 meV per atom in nine of ten, but about one magnetic run in fifty ended in another state."}}, "run_times": {"relaxation_and_ground_state": ["The learned potential PET-MAD, first guess at the structure, which DFT may not use (16 atoms): 12 s on 4 vCPUs (AMD EPYC).", "r²SCAN+rVV10 single point, 3 runs (16 atoms): from 9 s (30 k-points, spin-polarised) to 12 s (96 k-points) on 16 vCPUs (Intel Xeon), summing to 31 s.", "r²SCAN+rVV10 relaxation, 3 runs (16 atoms): from 7 s (16 k-points, 6 steps) to 18 s (30 k-points, 5 steps) on 16 vCPUs, summing to 33 s.", "r²SCAN+rVV10 single point with band energies, 2 runs (16 atoms, 30 k-points): 9 s (bands at 15 k-points) and 16 s (bands at 72 k-points) on 16 vCPUs (Intel Xeon).", "r²SCAN+rVV10 single point with band energies (16 atoms, 30 k-points, bands at 10 k-points): 28 s on 4 vCPUs (Intel Xeon).", "Together these used 26 vCPU-minutes."]}}